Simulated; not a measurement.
{"material": "amorphous Hf₀.₈Al₀.₂O₁.₃₈N₀.₃₅ on 4H-SiC", "family": "amorphous insulators on GaN and silicon carbide", "design": {"channel": "4H-SiC", "host": "Hf", "guest": "Al", "share": 0.2, "nitrogen": 0.2}, "what": "one cell of amorphous Hf₀.₈Al₀.₂O₁.₃₈N₀.₃₅", "formula": "Al8Hf32N14O55", "method": "Quenched from the melt with the learned potential PET-MAD, which also gave the vibrations, and relaxed with its cell in r²SCAN (our DFT code). The gap with vibrations is from one snapshot, so its difference from the gap at rest is noisy. A gap is at Γ. It passes over one filled level for every 20 anions, and up to as many empty ones that are spread over fewer than ten atoms. The optical permittivity is from r²SCAN in VASP.", "check_against_measurements": {"summary": "Barriers for holes were compared with 18 photoemission values from three groups, mostly of simple oxides on GaN. A change of insulator within one group's values was 0.63 eV off, against 1.03 eV for predicting no change, but among the metal oxides alone it was hardly better than predicting no change. Barriers for electrons failed the same check (1.6 eV off, no better than no change), and oxynitrides, the interface's own dipole and the other properties are unchecked.", "properties": {"barrier for holes": {"bar": "missed, with an error in a change of 0.63 eV, where 0.5 was allowed and predicting no change gives 1.03", "least_change_taken_as_resolved": "0.65 eV"}}, "failed": {"barrier for electrons": "an error in a change of 1.63 eV, against a bar of 0.50 and 1.60 for predicting no change"}}, "known_limit": "Against 12 measured cases on GaN and SiC, ten of this method's conduction edges were within about 0.8 eV, as often high as low. MgO's was about 3 eV too low, and that of an oxide of Al and Ti 1.5 eV too high. So a change in the barrier for electrons between insulators was no better than predicting none.", "caveats": ["By our own rule, a cell is partly crystallised if its cations' strongest Bragg peak is over half a perfect crystal's. Glassy ones have 0.15 to 0.4 of it, and some lie between.", "The hybrid's gaps of these glasses can miss those of real films by about 2 eV either way. Silica's is 9.9 eV against a measured 8.9 (Afanas'ev and Stesmans, 2000), and MgO's barriers on GaN are 2.3 eV for holes and 0.1 for electrons, against a measured 1.2 and 2.8 (Supardan and colleagues, 2019)."], "quench_ps": 14.1, "partly_crystallised": false, "density_g_cm3": 8.148, "optical_permittivity_zz": 4.322, "gap_ev": {"r2scan": 3.508, "hse06": 4.363, "dielectric_dependent_pbe0": 4.959, "dielectric_dependent_pbe0_with_vibrations": 4.524}, "cations": {"Al": {"anions_around": 4.875, "median_bond_angstrom": 1.853}, "Hf": {"anions_around": 6.062, "median_bond_angstrom": 2.119}}, "largest_force_left_ev_angstrom": 0.041, "structure_from_learned_potential": {"lattice_angstrom": [[11.297, 0.0, 0.0], [0.0, 11.297, 0.0], [0.0, 0.0, 11.297]], "sites_fractional": [["Al", 0.5596, 0.9721, 0.4044], ["N", 0.7766, 0.7439, 0.6398], ["N", 0.1701, 0.2337, 0.9655], ["Hf", 0.0803, 0.8766, 0.5904], ["O", 0.5031, 0.9599, 0.0065], ["N", 0.1298, 0.5355, 0.8408], ["O", 0.1347, 0.9223, 0.0894], ["O", 0.1277, 0.0164, 0.3362], ["O", 0.374, 0.4517, 0.9385], ["O", 0.5693, 0.4846, 0.7738], ["Hf", 0.1854, 0.3436, 0.5651], ["O", 0.7157, 0.0355, 0.0182], ["O", 0.2628, 0.6965, 0.9962], ["N", 0.9937, 0.5741, 0.5151], ["O", 0.5553, 0.246, 0.6656], ["Al", 0.6174, 0.0951, 0.6705], ["Hf", 0.6441, 0.8474, 0.0064], ["O", 0.8879, 0.2845, 0.4535], ["Al", 0.224, 0.0884, 0.4569], ["Hf", 0.3027, 0.3332, 0.0482], ["O", 0.9013, 0.3632, 0.9825], ["Al", 0.6224, 0.3346, 0.773], ["Hf", 0.8525, 0.4638, 0.3789], ["Hf", 0.8441, 0.0391, 0.861], ["Hf", 0.1201, 0.3408, 0.2698], ["O", 0.566, 0.6586, 0.6194], ["O", 0.4488, 0.2202, 0.0578], ["O", 0.1623, 0.4386, 0.1175], ["Hf", 0.2404, 0.6038, 0.1398], ["Hf", 0.3436, 0.8682, 0.0533], ["O", 0.3717, 0.625, 0.7922], ["O", 0.9181, 0.8248, 0.4704], ["O", 0.2278, 0.8, 0.6875], ["Hf", 0.4283, 0.1435, 0.2285], ["Hf", 0.134, 0.8454, 0.2684], ["O", 0.9995, 0.4591, 0.2951], ["Hf", 0.8444, 0.1164, 0.1417], ["O", 0.69, 0.1239, 0.8148], ["N", 0.222, 0.4298, 0.4022], ["N", 0.007, 0.1921, 0.2065], ["Hf", 0.9713, 0.1271, 0.3851], ["Al", 0.9842, 0.8776, 0.0393], ["O", 0.1138, 0.6559, 0.2533], ["O", 0.4676, 0.3015, 0.3292], ["Al", 0.2819, 0.4957, 0.8221], ["Hf", 0.3347, 0.805, 0.5149], ["Hf", 0.6681, 0.6136, 0.2208], ["Hf", 0.5174, 0.6105, 0.9196], ["O", 0.2528, 0.2344, 0.197], ["Hf", 0.8756, 0.2562, 0.639], ["N", 0.1591, 0.7925, 0.4458], ["O", 0.1234, 0.2181, 0.4364], ["Hf", 0.5608, 0.1234, 0.9454], ["Hf", 0.4101, 0.4749, 0.3581], ["Hf", 0.0072, 0.5411, 0.7012], ["O", 0.2938, 0.432, 0.6817], ["Hf", 0.815, 0.8342, 0.308], ["O", 0.3163, 0.029, 0.1375], ["O", 0.2907, 0.7808, 0.2053], ["O", 0.564, 0.0476, 0.2678], ["O", 0.6568, 0.9407, 0.6863], ["O", 0.844, 0.0322, 0.2944], ["N", 0.231, 0.9883, 0.5849], ["O", 0.3034, 0.2179, 0.5793], ["O", 0.0285, 0.776, 0.9296], ["N", 0.803, 0.6561, 0.3442], ["O", 0.6288, 0.3074, 0.927], ["N", 0.3323, 0.6218, 0.4885], ["O", 0.7303, 0.2416, 0.1399], ["O", 0.7699, 0.5197, 0.5296], ["O", 0.0303, 0.7261, 0.7065], ["Hf", 0.4607, 0.2332, 0.504], ["N", 0.0381, 0.3511, 0.6817], ["O", 0.4777, 0.4177, 0.5209], ["Hf", 0.3381, 0.9627, 0.7355], ["Hf", 0.1438, 0.6037, 0.4223], ["O", 0.9584, 0.8426, 0.1941], ["O", 0.6992, 0.9037, 0.4296], ["O", 0.639, 0.5429, 0.0426], ["O", 0.8278, 0.8568, 0.9591], ["O", 0.9773, 0.0307, 0.5322], ["O", 0.7608, 0.365, 0.7066], ["O", 0.6975, 0.7913, 0.1695], ["O", 0.275, 0.8961, 0.8881], ["O", 0.4629, 0.0771, 0.8006], ["O", 0.7707, 0.1158, 0.6033], ["O", 0.9585, 0.0415, 0.0137], ["Hf", 0.0349, 0.3215, 0.878], ["Hf", 0.173, 0.7254, 0.8411], ["O", 0.4889, 0.7396, 0.0424], ["N", 0.6325, 0.7358, 0.8514], ["O", 0.7556, 0.4548, 0.2241], ["N", 0.8616, 0.5732, 0.7949], ["Hf", 0.1446, 0.1072, 0.104], ["O", 0.5407, 0.5862, 0.3249], ["Hf", 0.7162, 0.5646, 0.6883], ["Hf", 0.8094, 0.9333, 0.5848], ["Hf", 0.4272, 0.5526, 0.6241], ["Al", 0.8556, 0.6757, 0.5056], ["N", 0.9141, 0.931, 0.7379], ["O", 0.3596, 0.1125, 0.3892], ["O", 0.3701, 0.493, 0.1813], ["O", 0.4457, 0.87, 0.4067], ["Al", 0.6018, 0.7948, 0.693], ["O", 0.4486, 0.8501, 0.6638], ["O", 0.547, 0.0767, 0.5244], ["Hf", 0.7414, 0.3862, 0.0469], ["Hf", 0.8738, 0.7584, 0.8074], ["O", 0.9316, 0.1877, 0.808]]}, "structure_after_r2scan": {"lattice_angstrom": [[11.171, 0.034, -0.286], [0.034, 11.331, -0.183], [-0.286, -0.183, 11.286]], "sites_fractional": [["Al", 0.5573, 0.97, 0.4074], ["N", 0.7705, 0.7492, 0.6397], ["N", 0.1683, 0.234, 0.9612], ["Hf", 0.0823, 0.8791, 0.5899], ["O", 0.508, 0.9636, 0.011], ["N", 0.1277, 0.5281, 0.8462], ["O", 0.1325, 0.9221, 0.0924], ["O", 0.1255, 0.0134, 0.3449], ["O", 0.3738, 0.4499, 0.9412], ["O", 0.5681, 0.4843, 0.7719], ["Hf", 0.1786, 0.3453, 0.5584], ["O", 0.7234, 0.0245, 0.9953], ["O", 0.2714, 0.6956, 0.9946], ["N", 0.9918, 0.5709, 0.5109], ["O", 0.5494, 0.2474, 0.6677], ["Al", 0.6078, 0.0957, 0.6885], ["Hf", 0.6499, 0.8461, 0.0038], ["O", 0.88, 0.2822, 0.4512], ["Al", 0.2274, 0.0933, 0.4631], ["Hf", 0.3066, 0.334, 0.05], ["O", 0.8949, 0.3667, 0.9857], ["Al", 0.6273, 0.3294, 0.7797], ["Hf", 0.8527, 0.4625, 0.3838], ["Hf", 0.8446, 0.0512, 0.8401], ["Hf", 0.1141, 0.3426, 0.2569], ["O", 0.558, 0.6615, 0.6228], ["O", 0.449, 0.2188, 0.0642], ["O", 0.1505, 0.4369, 0.1057], ["Hf", 0.2349, 0.6017, 0.1298], ["Hf", 0.3522, 0.8664, 0.0566], ["O", 0.3637, 0.6232, 0.7938], ["O", 0.919, 0.821, 0.4791], ["O", 0.2359, 0.8032, 0.6846], ["Hf", 0.4271, 0.1427, 0.2311], ["Hf", 0.1406, 0.8456, 0.2671], ["O", 0.9961, 0.4636, 0.2945], ["Hf", 0.8456, 0.1097, 0.1291], ["O", 0.6892, 0.1607, 0.8246], ["N", 0.2191, 0.4278, 0.3976], ["N", 0.0039, 0.1906, 0.1984], ["Hf", 0.9709, 0.1237, 0.3804], ["Al", 0.984, 0.8722, 0.038], ["O", 0.1149, 0.6561, 0.2435], ["O", 0.4688, 0.2989, 0.3324], ["Al", 0.2803, 0.4908, 0.8223], ["Hf", 0.34, 0.7978, 0.5157], ["Hf", 0.662, 0.6149, 0.2224], ["Hf", 0.5189, 0.6086, 0.9193], ["O", 0.2506, 0.2364, 0.1934], ["Hf", 0.874, 0.2595, 0.637], ["N", 0.1606, 0.7892, 0.4442], ["O", 0.1197, 0.2195, 0.4312], ["Hf", 0.5716, 0.1318, 0.9583], ["Hf", 0.4091, 0.4723, 0.3602], ["Hf", 0.0067, 0.5395, 0.6982], ["O", 0.2911, 0.4317, 0.6787], ["Hf", 0.8193, 0.8341, 0.3077], ["O", 0.3147, 0.0294, 0.134], ["O", 0.2952, 0.7787, 0.2033], ["O", 0.5614, 0.0435, 0.2734], ["O", 0.6736, 0.9473, 0.7211], ["O", 0.8416, 0.0292, 0.2801], ["N", 0.229, 0.9947, 0.5903], ["O", 0.3012, 0.2196, 0.5726], ["O", 0.0404, 0.7754, 0.9275], ["N", 0.8005, 0.6564, 0.3451], ["O", 0.6091, 0.3257, 0.9342], ["N", 0.3305, 0.6157, 0.4867], ["O", 0.7154, 0.2243, 0.1144], ["O", 0.7688, 0.5222, 0.5307], ["O", 0.0383, 0.7221, 0.7046], ["Hf", 0.4616, 0.2313, 0.506], ["N", 0.0369, 0.3523, 0.6785], ["O", 0.4811, 0.4168, 0.5232], ["Hf", 0.3403, 0.965, 0.7396], ["Hf", 0.136, 0.6008, 0.4131], ["O", 0.9609, 0.8396, 0.1952], ["O", 0.7034, 0.9081, 0.4284], ["O", 0.645, 0.5467, 0.0436], ["O", 0.8343, 0.8374, 0.9664], ["O", 0.9652, 0.0344, 0.5272], ["O", 0.7582, 0.3691, 0.705], ["O", 0.6991, 0.7907, 0.1716], ["O", 0.2798, 0.8951, 0.8898], ["O", 0.4751, 0.0782, 0.801], ["O", 0.7725, 0.1118, 0.6311], ["O", 0.9592, 0.0381, 0.0024], ["Hf", 0.0362, 0.3384, 0.8845], ["Hf", 0.1837, 0.7284, 0.8367], ["O", 0.4962, 0.74, 0.0442], ["N", 0.6289, 0.7314, 0.8517], ["O", 0.7445, 0.448, 0.2304], ["N", 0.8656, 0.5776, 0.7916], ["Hf", 0.1426, 0.1069, 0.0924], ["O", 0.5347, 0.5857, 0.3219], ["Hf", 0.7116, 0.5634, 0.6891], ["Hf", 0.8088, 0.9338, 0.5882], ["Hf", 0.4252, 0.5482, 0.6281], ["Al", 0.8498, 0.6765, 0.5087], ["N", 0.9308, 0.9306, 0.7368], ["O", 0.3592, 0.1084, 0.3883], ["O", 0.3601, 0.4847, 0.1808], ["O", 0.4457, 0.8648, 0.4095], ["Al", 0.6078, 0.7983, 0.6993], ["O", 0.4574, 0.8614, 0.6647], ["O", 0.5493, 0.071, 0.5336], ["Hf", 0.7373, 0.3859, 0.0531], ["Hf", 0.883, 0.7611, 0.8071], ["O", 0.9356, 0.1975, 0.8069]]}, "run_times": ["r²SCAN and HSE06 on the channel's crystal in our DFT code (8 atoms): 8 s on 16 vCPUs (Intel Xeon).", "melt, quench and vibrations of the glass with PET-MAD, 6 runs (109 atoms): 2,021 to 3,197 s each on 4 vCPUs (AMD EPYC).", "r²SCAN relaxation of the glass in our DFT code, 6 runs (109 atoms): 165 to 440 s each on 16 vCPUs (AMD EPYC).", "levels of the glass in our DFT code, once with HSE06 and twice with dielectric-dependent PBE0, 6 runs (109 atoms): 573 to 859 s each on 16 vCPUs (AMD EPYC, Intel Xeon).", "melt and quench of the insulator on the channel with PET-MAD, 10 runs (277 atoms): 1,428 to 2,569 s each on 16 vCPUs (AMD EPYC).", "r²SCAN relaxation of the stack in our DFT code, 10 runs (373 atoms): 226 to 657 s each on 16 vCPUs (AMD EPYC, Intel Xeon)."]}